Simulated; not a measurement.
{"formula": "VO2", "space_group": "C2/m", "property": "a calculation that gave no result", "of": {"calculation": "a swap", "settings": {"elements": "electronegative"}}, "method": {"name": "a swap, for the crystal as relaxed in r²SCAN+U (U = 1 eV on V)", "program": "dft"}, "notes": ["Those differ slightly, which adds to the error of any difference between the runs, and can by itself fail a check.", "The remaining notes are on the crystal's structure and ground state.", "A real form can lie above another if it is made at high pressure or temperature. DFT can also misrank two forms, as r²SCAN puts rutile above anatase, and hcp Co above bcc.", "r²SCAN+U can choose the wrong magnetic order, or give one to a crystal that really has none.", "A U can give moments to a compound with one d electron that really has none, as it does the metal SrVO₃, and VO₂, whose ions really pair."], "caution": "The crystal's structure or ground state is in some doubt; see the notes after the results.", "structure": {"cell": {"a": 8.878, "b": 5.993, "c": 4.458, "beta": 90.48}, "sites": [["V", "4g", 0, 0.2396, 0], ["V", "4i", 0.2582, 0, 0.4866], ["O", "4i", 0.0972, 0, 0.7979], ["O", "4i", 0.3956, 0, 0.1997], ["O", "8j", 0.149, 0.2561, 0.2984]], "relaxed_in": "r²SCAN+U (U = 1 eV on V)", "starting_structure": "a calculated one from the Materials Project"}, "ground_state": {"method": "r²SCAN+U", "program": "dft", "energy_above_hull_meV_per_atom": 9, "magnetic_order": "ferromagnetic", "kind_of_order_is_decided_in_this_method": false}, "notes_on_the_results": {"notes": ["The calculation didn't finish.", "The remaining notes are on the crystal's structure and ground state.", "The crystal lies 9 meV per atom above another structure of this formula, one from our own calculations in space group P2_1/c.", "The magnetic order is undecided, since the lowest states are too close to rank with confidence.", "The gap depends on the order: in r²SCAN+U and on the same k-points, another state, with opposed spins and no net moment, has a gap that is 0.49 eV wider."]}, "run_times": {"this_calculation": ["The learned potential PET-OMat, relaxations of a supercell with an antisite pair (96 atoms, 7 defect positions): 71 s on 16 vCPUs (Intel Xeon).", "r²SCAN+U relaxation in a fixed cell, unfinished, 2 runs (96 atoms, 16 k-points, spin-polarised): 5.0 h each on 16 vCPUs (AMD EPYC).", "r²SCAN+U relaxation in a fixed cell, 2 runs (96 atoms, 16 k-points, spin-polarised): 3.0 h (31 steps) and 3.1 h (30 steps) on 16 vCPUs.", "r²SCAN+U single point, 18 runs (spin-polarised): from 14 s (12 atoms, 360 k-points) to 7.6 min (96 atoms, 16 k-points) on 16 vCPUs, summing to 59 min.", "r²SCAN+U single point (12 atoms, 128 k-points, spin-polarised): 15 s on 4 vCPUs (AMD EPYC).", "r²SCAN+U relaxation in a fixed cell, 5 runs (96 atoms, 16 k-points, spin-polarised): from 5.4 min (6 steps) to 52 min (56 steps) on 16 vCPUs (AMD EPYC), summing to 91 min.", "r²SCAN+U single point, 2 runs (96 atoms, 16 k-points, spin-polarised): 9.0 to 11 min each on 16 vCPUs (AMD EPYC).", "r²SCAN+U relaxation in a fixed cell, unconverged (96 atoms, 16 k-points, spin-polarised, 62 steps): 57 min on 16 vCPUs (AMD EPYC).", "Together these used 319 vCPU-hours."]}}